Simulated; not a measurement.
{"property": "hyperfine couplings of a paramagnetic defect, as ESR and ENDOR would see them", "host": "wurtzite GaN", "formula": "GaN", "defect": "an interstitial N next to an interstitial N", "symbol": "N_i–N_i", "charge": 1, "spin_S": "1/2", "method": "Every coupling is calculated by DFT, and not measured, in the plane-wave PAW program VASP 6.6.1 (a patched build), with the tensors as in Szász, Hornos, Marsman and Gali (Phys. Rev. B 88, 075202). Each is under its method's name: the screened hybrid HSE06; DD-PBE0, an unscreened hybrid with a share of 1/ε∞ = 0.184 of exact exchange (with ε∞ from r²SCAN in our DFT code); the meta-GGA r²SCAN; or the GGA PBEsol. With less exact exchange a trapped carrier tends to spread further. The cell has 156 sites, on r²SCAN's lattice from our DFT code, with one mean-value k-point, a cutoff of 405 eV and the PAW files Ga_d_GW and N. The starting structure and the spin came from an earlier search over sites, shapes and spins, in r²SCAN and HSE06 in our DFT code. HSE06 relaxed it at that spin, aiming at forces under 0.05 eV/Å. Each method was then made self-consistent at that one structure and spin, from HSE06's orbitals. To show the one k-point's error, which is probably smaller in the hybrids, PBEsol was also run on a 2×2×2 Monkhorst–Pack mesh. The contact term includes VASP's perturbative term for the core's polarisation at N, which VASP finds with a GGA's potential in every method. It leaves out the frozen core's polarisation at Ga. The calculation is scalar-relativistic, with no spin–orbit coupling, and so has no g shift and no orbital term. It has no vibrations either. Nuclear spins, moments and abundances are from EasySpin's table, after Stone (IAEA INDC(NDS)-0658 and 0650).", "lab_check": "For nuclei other than transition-metal guests' own, the method passed its check against 73 measured couplings of 45 centres: HSE06's median error in a coupling's size was 7%, with 65 within 30%. DD-PBE0's was 7%, r²SCAN's 10% and PBEsol's 19%. HSE06's median error in 16 measured quadrupole couplings' sizes was 8%, and 58 of 71 centres had the point group of their source's model. Signs weren't checked, and many of the measured values were read from abstracts or from others' tables. Another 8 measured centres have no finished calculation.", "known_error": "In tests in HSE06 on a few centres, the largest coupling of the atom with the most spin changed by up to 7% in a cell twice as large (5 centres, in SiC, AlN, Si₃N₄ and HfO₂), by up to 3% with a higher cutoff and finer grids (9 centres), and by under 1% when relaxed further (10). In the first two of those tests, weaker couplings changed by up to 11% and 6%. All of those were at the Γ point. For five more centres in smaller cells of InGaZnO₄, In₂O₃ and ZnO, three of them at a mean-value point, the higher cutoff and finer grids changed none by over 4%. In narrower gaps the spin reaches further, and the errors are larger: for Se⁺ in Si, in PBEsol, 512 sites on a mesh changed the nearest Si's coupling by about 20%, and a weaker one by over a factor of two. Each PAW file was tested on a few small radicals or free ions, against all-electron X2C in PySCF in the same functional, with the coupling's operator by our own code. Each isotope below has VASP's error in a for the worst test with s-like spin, and for the worst with pure p or d spin, whose a comes from polarisation alone, where there was such a test. Those errors are percentages of the all-electron HSE06 value, and a positive one lies on the side away from zero. With p or d spin, much of r²SCAN's and PBEsol's difference from HSE06 in a is this error in the core's treatment, so b and the atoms' spins compare the functionals more fairly. The field gradients weren't tested in that way. Quadrupole couplings of B, Zn, Ga, Ge and In may be somewhat off. Searching 61 defects again, with three times the random moves, found a lower state at 7 of their 183 stable charges (4%).", "definitions": "Couplings are for H = S·A·I, with the state's whole spin S, and include the sign of the isotope's magnetic moment. The isotropic part a is the contact term. The axial part b is half of the dipolar principal value of largest size, so an axial tensor has a + 2b along its axis and a − b across it. At g = 2, 28.0 MHz splits a line by 1 mT. Vzz is the electric field gradient's principal value of largest size, and η is |Vxx − Vyy|/|Vzz|. In the methods other than HSE06, b and Vzz are from the principal values whose axes lie nearest to HSE06's. An atom's spin is the net spin, in electrons, of all the space that is nearer to it than to any other atom, so a vacancy's is shared among its neighbours. The parts by angular momentum are those within its PAW sphere, which misses much of a diffuse orbital and can take in some of a neighbour's. Places are in Å from the defect's middle. They and the axes are in the Cartesian frame of the primitive cell below. A small v is a vacancy.", "structure_in_HSE06": {"in_words": "One N lies between the sites, with 2 N at 1.34 to 1.39 Å and 1 Ga at 1.85 Å. One N lies between the sites, with 2 N at 1.34 to 1.40 Å and 1 Ga at 1.87 Å. Those two atoms are 1.34 Å apart. Of the host's other atoms, these have drawn apart: Ga–N from 1.95 to 3.00 Å and Ga–N from 1.95 to 2.91 Å.", "atoms_as_element_x_y_z_spin": ["N 0.15 0.12 -0.64 0.36", "N -0.15 -0.12 0.64 0.40", "N 1.05 -0.66 -1.34 0.05", "N -1.26 0.65 0.97 0.04", "Ga -1.51 0.86 -1.01 0.01", "Ga 1.13 -0.74 1.87 0.01", "Ga 2.58 0.42 -0.76 0.01", "N 0.88 -2.52 1.19 0.01", "Ga -2.57 -0.51 1.80 0.01"]}, "spin_on_all_atoms_by_element": {"HSE06": {"Ga": 0.07, "N": 0.93}, "DD-PBE0": {"Ga": 0.07, "N": 0.93}, "r²SCAN": {"Ga": 0.07, "N": 0.93}, "PBEsol": {"Ga": 0.1, "N": 0.9}, "PBEsol on the mesh": {"Ga": 0.1, "N": 0.9}}, "isotopes": {"¹⁴N": {"I": "1", "γ/2π_MHz/T": 3.078, "Q_barn": 0.02044, "natural_abundance_percent": 99.632, "tests_on_radicals": {"with s-like spin": {"all_electron_a_in_HSE06_MHz": 127, "VASP's_error_percent": {"HSE06": 2, "r²SCAN": 13, "PBEsol": 5}}, "with pure p spin": {"all_electron_a_in_HSE06_MHz": 26.2, "VASP's_error_percent": {"HSE06": 6, "r²SCAN": 67, "PBEsol": 22}}, "VASP's_error_in_b_in_HSE06_percent": 3}}, "⁶⁹Ga": {"I": "3/2", "γ/2π_MHz/T": 10.248, "Q_barn": 0.171, "natural_abundance_percent": 60.108, "tests_on_radicals": {"with s-like spin": {"all_electron_a_in_HSE06_MHz": 1783, "VASP's_error_percent": {"HSE06": -1, "r²SCAN": -3, "PBEsol": 0}}, "with pure p spin": {"all_electron_a_in_HSE06_MHz": -310, "VASP's_error_percent": {"HSE06": 22, "r²SCAN": 31, "PBEsol": 5}}, "VASP's_error_in_b_in_HSE06_percent": -2}}}, "about_the_shells": "No symmetry was imposed on the runs. The approximate point group has those of the crystal's operations that keep the nearby atoms within 0.07 Å (0.2 Å in a flexible network, if its bonds match), and the main spins and their couplings within 15%, in HSE06 or on a mesh if one was run. Spins and tensors are averaged over it, since the supercell and its k-point often have less symmetry than the defect. Where they split like nuclei by more than that, the group found is too low. A shell is the nuclei of one element that lie about as far from the defect's middle and whose principal values match within about 5% of the largest, by symmetry or by chance. Its values are their mean, and its place, neighbours and axis are those of one of them. Only the defect's own atoms, those with the most spin and the most strongly coupled are given, and none that lies nearly as close to the defect's image in the next cell. The values are for one frozen structure, whose spin can be gathered on fewer atoms than ESR finds. A real centre that hops or tunnels between like distortions shows their average, and one on another of the host's sites may differ.", "approximate_point_group": "C1", "shells": [{"nucleus": "¹⁴N", "count": 2, "role": "the defect's own and the one with the most spin in HSE06", "place_Å": "-0.15 -0.12 0.64", "neighbours": "2 N at 1.34 to 1.40 Å and 1 Ga at 1.87 Å", "spin_on_each_atom": {"HSE06": 0.378, "DD-PBE0": 0.371, "r²SCAN": 0.366, "PBEsol": 0.342, "PBEsol on the mesh": 0.341}, "spin_in_its_sphere_in_HSE06": {"s": 0.013, "p": 0.268}, "isotropic_a_MHz": {"HSE06": 24.6, "DD-PBE0": 21.8, "r²SCAN": 31.1, "PBEsol": 14.4, "PBEsol on the mesh": 14.2}, "core's_part_of_a_in_HSE06_MHz": -22.6, "axial_b_MHz": {"HSE06": 23.1, "DD-PBE0": 22.6, "r²SCAN": 22.6, "PBEsol": 20.1, "PBEsol on the mesh": 20.0}, "principal_values_in_HSE06_MHz": [70.8, 1.77, 1.15], "axis_of_b_in_HSE06": "0.57 0.80 0.15", "quadrupole_coupling_eQVzz/h_MHz": {"HSE06": 4.28, "DD-PBE0": 4.28, "r²SCAN": 4.34, "PBEsol": 4.15, "PBEsol on the mesh": 4.14}, "η_in_HSE06": 0.59}, {"nucleus": "⁶⁹Ga", "count": 1, "place_Å": "-0.88 2.37 1.80", "from_the_nearest_atom_with_the_most_spin_Å": 2.85, "neighbours": "4 N at 1.93 to 1.95 Å", "spin_on_each_atom": {"HSE06": 0.012, "DD-PBE0": 0.012, "r²SCAN": 0.013, "PBEsol": 0.015, "PBEsol on the mesh": 0.015}, "spin_in_its_sphere_in_HSE06": {"s": 0.004, "p": 0.009, "d": 0.002}, "isotropic_a_MHz": {"HSE06": 83.5, "DD-PBE0": 88.7, "r²SCAN": 100, "PBEsol": 110, "PBEsol on the mesh": 112}, "axial_b_MHz": {"HSE06": 6.63, "DD-PBE0": 6.78, "r²SCAN": 6.96, "PBEsol": 7.16, "PBEsol on the mesh": 7.12}, "principal_values_in_HSE06_MHz": [96.8, 77.2, 76.5], "axis_of_b_in_HSE06": "0.12 0.85 0.52", "quadrupole_coupling_eQVzz/h_MHz": {"HSE06": 15.7, "DD-PBE0": 15.7, "r²SCAN": 15.3, "PBEsol": 15.5, "PBEsol on the mesh": 15.4}, "η_in_HSE06": 0.49}, {"nucleus": "⁶⁹Ga", "count": 1, "place_Å": "0.85 -2.51 -0.74", "from_the_nearest_atom_with_the_most_spin_Å": 2.73, "neighbours": "4 N at 1.91 to 1.95 Å", "spin_on_each_atom": {"HSE06": 0.013, "DD-PBE0": 0.014, "r²SCAN": 0.015, "PBEsol": 0.017, "PBEsol on the mesh": 0.017}, "spin_in_its_sphere_in_HSE06": {"s": 0.004, "p": 0.009, "d": 0.001}, "isotropic_a_MHz": {"HSE06": 72.6, "DD-PBE0": 77.8, "r²SCAN": 92.7, "PBEsol": 103, "PBEsol on the mesh": 103}, "axial_b_MHz": {"HSE06": 6.62, "DD-PBE0": 6.78, "r²SCAN": 7.07, "PBEsol": 7.25, "PBEsol on the mesh": 7.27}, "principal_values_in_HSE06_MHz": [85.8, 66.1, 65.8], "axis_of_b_in_HSE06": "-0.09 0.91 -0.40", "quadrupole_coupling_eQVzz/h_MHz": {"HSE06": 14.4, "DD-PBE0": 14.3, "r²SCAN": 14.0, "PBEsol": 13.9, "PBEsol on the mesh": 13.9}, "η_in_HSE06": 0.64}, {"nucleus": "⁶⁹Ga", "count": 1, "place_Å": "-2.57 -0.51 1.80", "from_the_nearest_atom_with_the_most_spin_Å": 2.72, "neighbours": "4 N at 1.93 to 1.94 Å", "spin_on_each_atom": {"HSE06": 0.006, "DD-PBE0": 0.007, "r²SCAN": 0.007, "PBEsol": 0.008, "PBEsol on the mesh": 0.008}, "spin_in_its_sphere_in_HSE06": {"s": 0.003, "p": 0.004, "d": 0.002}, "isotropic_a_MHz": {"HSE06": 53.1, "DD-PBE0": 56.2, "r²SCAN": 62.5, "PBEsol": 67.4, "PBEsol on the mesh": 63.1}, "axial_b_MHz": {"HSE06": 3.74, "DD-PBE0": 3.86, "r²SCAN": 3.97, "PBEsol": 4.19, "PBEsol on the mesh": 4.27}, "principal_values_in_HSE06_MHz": [60.6, 49.7, 49.0], "axis_of_b_in_HSE06": "0.65 0.56 -0.52", "quadrupole_coupling_eQVzz/h_MHz": {"HSE06": 16.0, "DD-PBE0": 15.9, "r²SCAN": 15.6, "PBEsol": 15.6, "PBEsol on the mesh": 15.5}, "η_in_HSE06": 0.61}, {"nucleus": "⁶⁹Ga", "count": 1, "place_Å": "-1.51 0.86 -1.01", "from_the_nearest_atom_with_the_most_spin_Å": 1.85, "neighbours": "4 N at 1.85 to 2.01 Å and 2 Ga at 2.72 to 2.73 Å", "spin_on_each_atom": {"HSE06": 0.007, "DD-PBE0": 0.008, "r²SCAN": 0.007, "PBEsol": 0.01, "PBEsol on the mesh": 0.01}, "spin_in_its_sphere_in_HSE06": {"s": 0.002, "d": 0.006}, "isotropic_a_MHz": {"HSE06": 45.2, "DD-PBE0": 50.9, "r²SCAN": 51.4, "PBEsol": 71.6, "PBEsol on the mesh": 69.0}, "axial_b_MHz": {"HSE06": 3.76, "DD-PBE0": 3.78, "r²SCAN": 3.64, "PBEsol": 3.58, "PBEsol on the mesh": 3.67}, "principal_values_in_HSE06_MHz": [52.8, 43.4, 39.5], "axis_of_b_in_HSE06": "-0.59 0.73 -0.35", "quadrupole_coupling_eQVzz/h_MHz": {"HSE06": 54.4, "DD-PBE0": 53.9, "r²SCAN": 52.7, "PBEsol": 51.9, "PBEsol on the mesh": 51.8}, "η_in_HSE06": 0.97}, {"nucleus": "⁶⁹Ga", "count": 1, "place_Å": "2.58 0.42 -0.76", "from_the_nearest_atom_with_the_most_spin_Å": 2.45, "neighbours": "4 N at 1.91 to 1.96 Å", "spin_on_each_atom": {"HSE06": 0.008, "DD-PBE0": 0.009, "r²SCAN": 0.009, "PBEsol": 0.011, "PBEsol on the mesh": 0.011}, "spin_in_its_sphere_in_HSE06": {"s": 0.002, "p": 0.001, "d": 0.006}, "isotropic_a_MHz": {"HSE06": 34.6, "DD-PBE0": 38.2, "r²SCAN": 44.0, "PBEsol": 51.8, "PBEsol on the mesh": 48.3}, "axial_b_MHz": {"HSE06": 2.92, "DD-PBE0": 2.99, "r²SCAN": 3.1, "PBEsol": 3.08, "PBEsol on the mesh": 3.11}, "principal_values_in_HSE06_MHz": [40.4, 33.4, 29.9], "axis_of_b_in_HSE06": "0.37 0.78 0.50", "quadrupole_coupling_eQVzz/h_MHz": {"HSE06": 20.8, "DD-PBE0": 20.8, "r²SCAN": 20.6, "PBEsol": 20.7, "PBEsol on the mesh": 20.7}, "η_in_HSE06": 0.69}, {"nucleus": "¹⁴N", "count": 1, "place_Å": "1.05 -0.66 -1.34", "from_the_nearest_atom_with_the_most_spin_Å": 1.39, "neighbours": "1 N at 1.39 Å and 3 Ga at 1.95 to 2.05 Å", "spin_on_each_atom": {"HSE06": 0.052, "DD-PBE0": 0.053, "r²SCAN": 0.054, "PBEsol": 0.057, "PBEsol on the mesh": 0.057}, "spin_in_its_sphere_in_HSE06": {"s": 0.002, "p": 0.027}, "isotropic_a_MHz": {"HSE06": 5.2, "DD-PBE0": 5.32, "r²SCAN": 7.66, "PBEsol": 6.29, "PBEsol on the mesh": 6.49}, "core's_part_of_a_in_HSE06_MHz": -2.25, "axial_b_MHz": {"HSE06": 3.11, "DD-PBE0": 3.1, "r²SCAN": 3.18, "PBEsol": 2.99, "PBEsol on the mesh": 2.98}, "principal_values_in_HSE06_MHz": [11.4, 2.2, 1.99], "axis_of_b_in_HSE06": "0.52 0.77 0.36", "quadrupole_coupling_eQVzz/h_MHz": {"HSE06": 4.31, "DD-PBE0": 4.26, "r²SCAN": 4.29, "PBEsol": 3.96, "PBEsol on the mesh": 3.96}, "η_in_HSE06": 0.06}, {"nucleus": "¹⁴N", "count": 1, "place_Å": "-1.26 0.65 0.97", "from_the_nearest_atom_with_the_most_spin_Å": 1.4, "neighbours": "1 N at 1.40 Å and 3 Ga at 1.94 to 2.01 Å", "spin_on_each_atom": {"HSE06": 0.038, "DD-PBE0": 0.04, "r²SCAN": 0.041, "PBEsol": 0.044, "PBEsol on the mesh": 0.044}, "spin_in_its_sphere_in_HSE06": {"p": 0.018}, "isotropic_a_MHz": {"HSE06": -0.7, "DD-PBE0": -0.73, "r²SCAN": 0.96, "PBEsol": -0.71, "PBEsol on the mesh": -0.68}, "core's_part_of_a_in_HSE06_MHz": -1.68, "axial_b_MHz": {"HSE06": 2.49, "DD-PBE0": 2.48, "r²SCAN": 2.6, "PBEsol": 2.43, "PBEsol on the mesh": 2.43}, "principal_values_in_HSE06_MHz": [4.27, -3.33, -3.05], "axis_of_b_in_HSE06": "0.58 0.81 0.07", "quadrupole_coupling_eQVzz/h_MHz": {"HSE06": 4.32, "DD-PBE0": 4.27, "r²SCAN": 4.31, "PBEsol": 3.98, "PBEsol on the mesh": 3.98}, "η_in_HSE06": 0.21}], "agreement_between_methods": {"about": "Each is against HSE06. The overlap is 1 − Σ|s − s′|/Σ(|s| + |s′|) over all atoms, and is 1 where their spins are the same. The counts and the mean are over the shells above that have a principal value of 5 MHz or more in HSE06, and the mean is of the changes' sizes, in the principal value whose axis lies nearest to that of HSE06's largest.", "DD-PBE0": {"overlap_of_the_atoms'_spins": 0.99, "shells_with_the_same_sign_of_a": "7 of 7", "same_strongest_shell": true, "mean_change_in_the_largest_principal_value_percent": 6}, "r²SCAN": {"overlap_of_the_atoms'_spins": 0.97, "shells_with_the_same_sign_of_a": "7 of 7", "same_strongest_shell": true, "mean_change_in_the_largest_principal_value_percent": 18}, "PBEsol": {"overlap_of_the_atoms'_spins": 0.93, "shells_with_the_same_sign_of_a": "7 of 7", "same_strongest_shell": true, "mean_change_in_the_largest_principal_value_percent": 30}}, "host_crystal": {"space_group": "P6_3mc", "primitive_cell_Å": ["3.1839 0.0000 0.0000", "-1.5920 2.7574 0.0000", "0.0000 0.0000 5.1846"], "supercell_matrix": [[3, -1, 1], [-2, -3, 2], [1, -2, -2]], "nearest_image_Å": 12.6}, "run_times": ["a rough start in PBEsol or PBEsol+U, an HSE06 relaxation, and the couplings in HSE06 and then in the three other methods, and in PBEsol on a mesh, in VASP (158 atoms): 16,982 s on 32 vCPUs (AMD EPYC)."]}